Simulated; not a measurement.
{"formula": "CaY2MoO6", "space_group": "P1", "property": "piezoelectric response", "method": {"name": "r²SCAN+U (U = 2.7 eV on Mo), from the Berry phases and stresses of strained cells, the Born charges and the vibrations at Γ, at 0 K, with those charges from Berry phases, and with the electronic permittivity in HSE06, in its magnetic order", "program": "dft", "known_error": "In our tests of r²SCAN on three crystals like wurtzite, d₃₃ was 2 to 20% from the measured one, and a soft crystal's coefficients, or those whose electrons' and atoms' parts largely cancel, can be much further off; none of those tests was on a magnet."}, "notes": ["Perturbation theory here doesn't take r²SCAN with spin, so the electronic permittivity, on which k² and g rest in part, is HSE06's. In our tests HSE06's electronic permittivity was 5% below the measured one in MnO, and 7 to 25% below PBEsol+U's in four oxides.", "The coefficients are the independent ones of one domain, in Voigt's notation, with x along a and y in the plane of a and b. e is for a held strain, and d for a free crystal. Both change sign in the inverted crystal.", "The remaining notes are on the crystal's structure and ground state.", "The gap in r²SCAN+U may be too narrow, but a U on Mo or W can also open a gap in a crystal that is really a metal.", "r²SCAN+U can choose the wrong magnetic order, or give one to a crystal that really has none."], "structure": {"cell": {"a": 5.63, "b": 5.645, "c": 5.876, "alpha": 117.83, "beta": 90.37, "gamma": 119.49}, "sites": [["Ca", "1a", 0, 0, 0], ["Y", "1a", 0.2138, 0.4358, 0.6507], ["Y", "1a", 0.7241, 0.4449, 0.1681], ["Mo", "1a", 0.5152, 0.0247, 0.5377], ["O", "1a", 0.137, 0.5384, 0.331], ["O", "1a", 0.323, 0.2008, 0.8075], ["O", "1a", 0.4068, 0.1875, 0.3407], ["O", "1a", 0.5988, 0.9314, 0.8152], ["O", "1a", 0.7756, 0.9236, 0.3403], ["O", "1a", 0.8839, 0.4915, 0.8176]], "relaxed_in": "r²SCAN+U (U = 2.7 eV on Mo)", "starting_structure": "a calculated one from the Alexandria database"}, "values": {"largest_longitudinal_e_C_per_m2": 0.93, "largest_longitudinal_d_pC_per_N": 6.1, "largest_shear_d_pC_per_N": 7.3, "size_of_hydrostatic_d_pC_per_N": 4.9, "largest_longitudinal_g_mV_m_per_N": 45.0, "largest_thickness_coupling_k2_percent": 3.7, "largest_shear_thickness_coupling_k2_percent": 2.3, "largest_clamped_film_e31f_C_per_m2": 0.42, "largest_harvesting_figure_GPa": 1.5, "e_C_per_m2": {"e11": -0.07, "e12": 0.32, "e13": 0.01, "e14": 0.13, "e15": -0.19, "e16": 0.04, "e21": 0.12, "e22": 0.16, "e23": 0.13, "e24": -0.06, "e25": 0.05, "e26": 0.2, "e31": -0.46, "e32": -0.19, "e33": -0.88, "e34": 0.02, "e35": 0.17, "e36": -0.02}, "d_pC_per_N": {"d11": -1.2, "d12": 2.1, "d13": -0.6, "d14": 2.3, "d15": -2.8, "d16": 0.7, "d21": 0.3, "d22": 0.3, "d23": 0.4, "d24": -0.6, "d25": 0.9, "d26": 3.4, "d31": -0.8, "d32": 2.0, "d33": -6.0, "d34": 0.5, "d35": 2.4, "d36": -0.2}}, "ground_state": {"method": "r²SCAN+U", "program": "dft", "energy_above_hull_meV_per_atom": 73, "magnetic_order": "antiferromagnetic"}, "notes_on_the_results": {"notes": ["Elastic constants, with the atoms free and no field: C₁₁ = 254, C₁₂ = 133, C₁₃ = 90.3, C₂₂ = 247, C₂₃ = 96.8, C₃₃ = 166, C₄₄ = 64.9, C₅₅ = 62.7 and C₆₆ = 59.4 GPa, among others.", "The longitudinal e is largest in size along (x, y, z) = (−0.25, −0.06, 0.97), at −0.93 C/m². Of that, +0.02 comes from the electrons with the atoms held, and −0.95 from the atoms' shifts, to which the vibration at 211 cm⁻¹ (60% Y, 14% Mo, 14% O and 12% Ca, by kinetic energy) gives −0.82.", "A plate's most nearly longitudinal thickness vibration has a coupling k² of up to 3.7%, with the plate's normal along (x, y, z) = (−0.14, 0.00, 0.99). Along it, the static permittivity with the cell held is 14.7, and the stiffness against stretching is 170 GPa. A shear thickness vibration's k² is up to 2.3%, with the normal along (x, y, z) = (0.27, 0.48, 0.84). Its motion is along (x, y, z) = (0.25, 0.72, −0.64), with an e of 0.38 C/m² in size and a stiffness at zero field of 51.9 GPa. The static permittivity along that normal is 13.1.", "In a film that its substrate holds in the plane, the transverse coefficient e₃₁,f, which is the charge on its faces for a stretch in the plane, is up to 0.42 C/m² in size, with the film's normal along (x, y, z) = (0.51, 0.57, 0.64). With that normal, e₃₁,f is −0.42 C/m² for a stretch along (x, y, z) = (0.71, 0.14, −0.69), against −0.15 for one across that. Of the −0.42, 0.00 comes from the electrons with the atoms held, and −0.42 from the atoms' shifts, to which the vibration at 211 cm⁻¹ (60% Y, 14% Mo, 14% O and 12% Ca, by kinetic energy) gives −0.34. The harvesting figure e₃₁,f²/ε is up to 1.5 GPa, with the normal along (x, y, z) = (0.50, 0.59, 0.63), where the film's relative permittivity is 12.9.", "In size, the largest longitudinal d is 6.1 pC/N, along (x, y, z) = (−0.16, 0.00, 0.99). The largest voltage coefficient g of a plate with electrodes on its faces, which is d over the free crystal's permittivity, both along its normal, is 45.0 mV m/N, along (x, y, z) = (−0.13, 0.00, 0.99). The largest shear coefficient of any cut is 7.3 pC/N in size, with the field along (x, y, z) = (0.23, 0.52, 0.82), and the shear in a plane that contains the field. The hydrostatic coefficient, which is the polarisation that an equal pressure on all sides gives, is 4.9 pC/N in size.", "For comparison, the crystal was relaxed again and calculated wholly in PBEsol, with a U of 4.38 eV on Mo. Its volume there is 1.6% smaller. Its gap on the k-mesh is then 1.84 eV. That gives a largest longitudinal e of 0.91 C/m² and d of 6.2 pC/N. That relaxation, and any run in PBEsol with phonons or Berry phases, count in this record's times, but not in its values."]}, "run_times": {"this_property": ["r²SCAN+U finite-difference Γ-point phonons with their ground state (20 atoms, 60 k-points, spin-polarised): 38 min on 16 vCPUs (Intel Xeon).", "r²SCAN+U single point with Berry-phase polarisation, 74 runs (20 atoms, spin-polarised): from 22 s (100 k-points) to 2.2 min (144 k-points) on 16 vCPUs, summing to 79 min.", "HSE06 single point (20 atoms, 18 k-points, spin-polarised): 4.6 min on 16 vCPUs (Intel Xeon).", "HSE06 DFPT permittivity and Born charges with their ground state (20 atoms, 18 k-points, further k-points of its own for the field's response, spin-polarised): 8.2 min on 32 vCPUs (Intel Xeon).", "PBEsol+U single point, 4 runs (20 atoms, spin-polarised): from 19 s (24 k-points, light settings) to 57 s (36 k-points) on 4 vCPUs (Intel Xeon), summing to 2.6 min.", "PBEsol+U single point (20 atoms, 150 k-points, spin-polarised): 28 s on 16 vCPUs (Intel Xeon).", "PBEsol+U search for the lowest filling of the orbitals, 2 runs (20 atoms, 12 k-points, spin-polarised, light settings): 20 s to 2.1 min each on 4 vCPUs (Intel Xeon).", "PBEsol+U relaxation (20 atoms, 36 k-points, spin-polarised, 7 steps): 38 s on 16 vCPUs (Intel Xeon).", "PBEsol+U single point with band energies, 2 runs (20 atoms, 150 k-points, spin-polarised): 31 s (bands at 14 k-points) and 65 s (bands at 102 k-points) on 16 vCPUs (Intel Xeon).", "PBEsol+U DFPT Γ-point phonons, permittivity and Born charges with their ground state (20 atoms, 60 k-points, further k-points of its own for the field's response, spin-polarised): 3.3 min on 16 vCPUs (Intel Xeon).", "PBEsol+U single point with Berry-phase polarisation, 13 runs (20 atoms, 144 k-points, spin-polarised): 18 to 56 s each on 16 vCPUs, summing to 8.6 min.", "Together these used 41 vCPU-hours."]}}